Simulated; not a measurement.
{"formula": "Mg5Te4S", "space_group": "I-4m2", "property": "Seebeck coefficient against doping and temperature", "of": {"carriers": "holes"}, "method": {"name": "Boltzmann equation at a constant relaxation time, on r²SCAN's bands with spin–orbit coupling and without rVV10", "program": "The DFT code and BoltzTraP2 26.3.1", "known_error": "In our only tests with gaps over 1 eV in r²SCAN, on three oxides and TiCoSb, whose gaps reach 2.2 eV, it fell short of all 14 measured coefficients, typically by a third. Our checks add no k-points between the lines that a note describes, so a value can occasionally be off by several times what they show, above all where many bands cross near an edge, as in a supercell."}, "notes": ["Each mass is that of one parabolic band with as many holes and the same conductivity or Seebeck coefficient.", "The values without an axis are for grains of all orientations side by side.", "While one sign of carrier conducts, the coefficient depends on how the relaxation time changes with energy, and not on its length. The second set of values has scattering in proportion to the density of states, which in doped crystals missed measurements by more, nearly always falling short, and sometimes had the wrong sign.", "Doping only moves the Fermi level in the static crystal's bands, which is crude at 10²¹ per cm³. Phonon drag and polarons are left out, and whether the crystal can be so doped or so heated isn't calculated.", "The remaining notes are on the crystal's structure and ground state.", "The gap in r²SCAN+rVV10 is typically 20 to 30% too narrow, by our tests.", "With spin–orbit coupling a gap in r²SCAN+rVV10 is usually too narrow, so it needn't be nearer the real one than the gap without."], "caution": "Some of these results are doubtful; see the notes after them.", "structure": {"cell": {"a": 4.467, "c": 30.93}, "sites": [["Mg", "2a", 0, 0, 0], ["Mg", "4e", 0, 0, 0.2126], ["Mg", "4e", 0, 0, 0.3932], ["Te", "4f", 0, 0.5, 0.0534], ["Te", "4f", 0, 0.5, 0.6599], ["S", "2c", 0, 0.5, 0.25]], "relaxed_in": "r²SCAN+rVV10", "starting_structure": "a calculated one, made by putting other elements into a structure from the Materials Project or the Crystallography Open Database and relaxing it with the learned potential PET-OMat"}, "values": {"net_doping_per_cm3": [1e+18, 1e+19, 1e+20, 1e+21], "seebeck_coefficient_microvolt_per_K": {"300 K": [484, 294, 147, 57], "600 K": [631, 434, 252, 110], "900 K": [708, 511, 318, 152]}, "seebeck_coefficient_with_scattering_by_density_of_states_microvolt_per_K": {"300 K": [388, 197, 62, 19], "600 K": [521, 325, 153, 50], "900 K": [602, 405, 218, 80]}, "seebeck_coefficient_by_axis_microvolt_per_K": {"a": {"300 K": [489, 299, 150, 55], "600 K": [632, 435, 252, 108], "900 K": [708, 510, 318, 152]}, "c": {"300 K": [435, 241, 89, 86], "600 K": [615, 420, 257, 130], "900 K": [716, 518, 330, 156]}}, "conductivity_over_relaxation_time_1e18_per_ohm_m_s": {"300 K": [0.027, 0.26, 2.0, 18], "600 K": [0.02, 0.2, 1.9, 17], "900 K": [0.018, 0.18, 1.7, 16]}, "conductivity_over_relaxation_time_by_axis_1e18_per_ohm_m_s": {"a": {"300 K": [0.037, 0.35, 2.9, 25], "600 K": [0.028, 0.28, 2.6, 23], "900 K": [0.025, 0.25, 2.4, 22]}, "c": {"300 K": [0.0074, 0.068, 0.36, 3.9], "600 K": [0.0039, 0.039, 0.34, 3.7], "900 K": [0.0035, 0.035, 0.34, 3.4]}}, "fermi_level_below_the_valence_band_top_eV": {"300 K": [-0.08, -0.02, 0.06, 0.23], "600 K": [-0.23, -0.11, 0.02, 0.21], "900 K": [-0.42, -0.24, -0.05, 0.18]}, "conductivity_mass_in_electron_masses": {"300 K": [1.0, 1.1, 1.4, 1.6], "600 K": [1.4, 1.4, 1.5, 1.7], "900 K": [1.6, 1.6, 1.6, 1.8]}, "seebeck_mass_in_electron_masses": {"300 K": [0.93, 0.97, 1.3, 1.9], "600 K": [1.4, 1.5, 1.6, 2.0], "900 K": [1.8, 1.8, 1.8, 2.1]}, "highest_power_factor_over_relaxation_time_1e10_W_per_m_K2_s": {"300 K": 6.5, "600 K": 20, "900 K": 37}, "doping_at_that_power_factor_per_cm3": {"300 K": 5e+20, "600 K": 9e+20, "900 K": 1e+21}, "seebeck_coefficient_at_that_power_factor_microvolt_per_K": {"300 K": 82, "600 K": 114, "900 K": 152}, "with_a_coefficient_of_at_least_100_microvolt_per_K": {"highest_power_factor_over_relaxation_time_1e10_W_per_m_K2_s": {"300 K": 6.1}, "doping_at_that_power_factor_per_cm3": {"300 K": 3e+20}, "seebeck_coefficient_at_that_power_factor_microvolt_per_K": {"300 K": 100}}, "gap_of_these_bands_eV": 2.58}, "ground_state": {"method": "r²SCAN+rVV10", "program": "dft", "energy_above_hull_meV_per_atom": 38, "magnetic_order": "none"}, "notes_on_the_results": {"notes": ["The bands have a gap of 2.58 eV, against a gap of 2.83 eV without spin–orbit coupling.", "The sums count the calculated bands' states within 1.2 eV of the band edges, with BoltzTraP2's limit on the Fermi function's argument (fd._FD_XMAX) set to 60. For the second set, our script finds the mean squared velocity at each energy in bins of 0.005 meV, on up to eight randomly shifted k-meshes.", "BoltzTraP2 interpolated the bands from 335 k-points that symmetry leaves distinct, and misses further points near the edges by about 1 meV. The crystal's lattice planes lie up to 15.5 Å apart, so each k-point near a band edge was put on a line of 16 across the zone, at right angles to those planes. As a check, the sums were repeated with lines of half as many, and with a Fourier series that is smoother from one line to the next, each time with other random shifts. That changes the given tables of Seebeck coefficients and conductivities by 2% or less, with a coefficient's size taken as at least 86 μV/K and at most 500.", "The highest power factor is sought among the dopings of 10¹⁷ to 10²¹ per cm³ that give the coefficient the carriers' own sign, and leave the Fermi level within 0.5 eV of the gap. At 900 K it is still rising at one of those limits. At 300 K its coefficient is under 100 μV/K in size, so the carriers' own conduction of heat would leave a poor thermoelectric."]}, "run_times": {"this_property": ["r²SCAN single point, 2 runs (10 atoms): 4 s (25 k-points) and 25 s (144 k-points) on 4 vCPUs.", "r²SCAN single point with band energies, 4 runs (10 atoms, 25 k-points): from 5 s (bands at 4 k-points) to 11 s (bands at 49 k-points) on 4 vCPUs, summing to 29 s.", "r²SCAN+SOC single point with band energies, 4 runs (10 atoms, 25 k-points): from 17 s (bands at 22 k-points) to 5.8 min (bands at 250 k-points) on 16 vCPUs, summing to 7.0 min.", "BoltzTraP2, band interpolation and Boltzmann transport, 3 runs (10 atoms, 22 bands): from 29 s (183 irreducible k-points) to 48 s (335 irreducible k-points) on 4 vCPUs (AMD EPYC), summing to 1.9 min.", "Together these used 2.1 vCPU-hours."]}}